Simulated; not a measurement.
{"formula": "SrIn3", "space_group": "Cmcm", "property": "relaxed structure and formation energy", "method": {"name": "r²SCAN", "program": "dft", "known_error": "On alloys and other crystals with few anions or none in our tests, it missed measured formation enthalpies by 0.05 eV per atom and volumes by 1.5% on average. Its competing phases and elements may have used any of our builds. Put on one zero, their energies agreed within 0.13 meV per atom in nine of ten, but about one magnetic run in fifty ended in another state."}, "notes": ["A learned potential took the relaxation's first steps, and DFT finished it. No distortion of lower symmetry was looked for, except any that an order of spins or orbitals brings, so the crystal may be unstable against one.", "The hull is built from a list of measured and predicted phases of these elements, in the same method. Most of those were relaxed by a learned potential and then loosely by DFT, which in a few left the potential's cell as it was.", "The states at the Fermi level are averaged over about 0.1 eV.", "A label such as In1 counts that element's sites, in the structure's order.", "The formation energy is relative to fcc Sr (ferromagnetic in r²SCAN, unlike the real metal; the moments lower that metal by about 8 meV per Sr atom) and tetragonal In."], "structure": {"cell": {"a": 6.587, "b": 13.765, "c": 5.079}, "sites": [["Sr", "4c", 0, 0.1982, 0.25], ["In", "4c", 0, 0.6242, 0.25], ["In", "8g", 0.2363, 0.9331, 0.25]], "relaxed_in": "r²SCAN", "before_relaxation": {"source": "a calculated one from the Alexandria database", "space_group": "Cmcm", "cell": {"a": 6.652, "b": 13.785, "c": 5.092}, "sites": [["Sr", "4c", 0, 0.1968, 0.25], ["In", "4c", 0, 0.6296, 0.25], ["In", "8g", 0.2354, 0.9319, 0.25]]}}, "values": {"formation_energy_eV_per_atom": -0.45, "energy_above_hull_meV_per_atom": 37, "cohesive_energy_eV_per_atom": 2.7, "band_gap_eV": 0.0, "states_at_fermi_level_per_eV_per_atom": 0.44, "unenhanced_sommerfeld_coefficient_mJ_per_K2_per_mol_of_atoms": 1.03, "density_g_per_cm3": 6.23, "volume_Å3_per_atom": 28.78, "magnetic_order": "none", "dimensions_of_bonding": 3, "is_polar": false, "nearest_neighbours_Å": {"In–In": 3.11, "Sr–In": 3.45}, "neighbours": {"Sr": "12 In at 3.45 to 3.97 Å", "In1": "6 In (2 at 3.15 and 4 at 3.18 Å) and 4 Sr (2 at 3.45 and 2 at 3.53 Å)", "In2": "7 In at 3.11 to 3.47 Å and 4 Sr (2 at 3.48, 1 at 3.67 and 1 at 3.97 Å)"}, "lowest_mixture_of_other_formulas": [{"formula": "SrIn4", "space_group": "I4/mmm", "share_of_atoms": 0.625, "formation_energy_eV_per_atom": -0.407, "structure_is_from": "the Materials Project"}, {"formula": "SrIn2", "space_group": "P6_3/mmc", "share_of_atoms": 0.375, "formation_energy_eV_per_atom": -0.621, "structure_is_from": "the Materials Project"}], "energy_above_that_mixture_meV_per_atom": 37}, "notes_on_the_results": {"notes": ["Only estimates put some other structures of this formula higher, so one may still be lower. They rest partly on a stored DFT result in the DFT code's r²SCAN+rVV10, shifted by a fit to the scale of the DFT code's r²SCAN, and partly on structures that a learned potential relaxed, and DFT didn't. The nearest are in space groups P6_3/mmc, Pm-3m and I4/mmm, and are estimated to lie about 20, 70 and 125 meV per atom higher.", "The relaxed crystal is itself among the listed phases, one from Alexandria.", "No moments survive from a start with parallel spins."]}, "run_times": {"relaxation_and_ground_state": ["The learned potential PET-MAD, first guess at the structure, which DFT may not use (8 atoms): 12 s on 4 vCPUs (Intel Xeon).", "r²SCAN single point, 4 runs (8 atoms): from 11 s (160 k-points, light settings) to 35 s (384 k-points) on 4 vCPUs (Intel Xeon), summing to 84 s.", "r²SCAN relaxation (8 atoms, 160 k-points, 5 steps): 11 s on 16 vCPUs (Intel Xeon).", "r²SCAN single point with band energies (8 atoms, 192 k-points, bands at 172 k-points): 19 s on 16 vCPUs (Intel Xeon).", "Together these used 14 vCPU-minutes."]}}